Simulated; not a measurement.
{"formula": "CaMo2O4", "space_group": "Cmcm", "property": "refractive index and optical absorption", "method": {"name": "r²SCAN+U by independent particles, moved to HSE06's gap, without excitons, local fields, phonons or spin–orbit coupling", "program": "dft", "known_error": "We have no test on magnets, and in our tests on 54 other crystals with direct gaps over 1.2 eV, it missed the refractive index measured below the gap by 3% on average."}, "notes": ["In a magnet one shift for all transitions is crude, and those within an ion's own shell, which colour many such crystals, are missing. Its magnetic order, with its orbitals, has less symmetry than the given structure, and so adds to any difference between polarisations. Domains, or warmth, would average that part out.", "The onsets share the error of HSE06's gap. In our one test on a magnet of a 4d or 5d metal HSE06's gap was about 2 eV wider than the measured one, and in 44 magnetic insulators of 3d metals it missed by 0.7 eV on average.", "The remaining notes are on the crystal's structure and ground state.", "The gap in r²SCAN+U may be too narrow, but a U on Mo or W can also open a gap in a crystal that is really a metal.", "r²SCAN+U can choose the wrong magnetic order, or give one to a crystal that really has none."], "caution": "Some of these results are doubtful; see the notes after them.", "values": {"refractive_index_at_long_wavelengths": 2.29, "electronic_permittivity": 5.24, "refractive_index_at_589_nm": 2.39, "refractive_index_at_589_nm_by_polarisation": {"along a": 2.43, "along b": 2.38, "along c": 2.35}, "birefringence_at_long_wavelengths": 0.064, "birefringence_at_589_nm": 0.081, "abbe_number": 16, "onset_of_direct_absorption_at_1_per_μm_eV": 3.06, "onset_above_band_gap_eV": 0.2, "onset_of_direct_absorption_at_10_per_μm_eV": 3.65, "direct_absorption_at_589_nm_per_μm": 0, "efficiency_of_an_ideal_solar_cell_0.5_μm_thick_by_direct_absorption_percent": 4.1}, "structure": {"cell": {"a": 3.128, "b": 10.342, "c": 10.38}, "sites": [["Ca", "4c", 0, 0.1157, 0.25], ["Mo", "8f", 0, 0.3685, 0.0698], ["O", "4a", 0, 0, 0], ["O", "4c", 0, 0.457, 0.25], ["O", "8f", 0, 0.2673, 0.6121]], "relaxed_in": "r²SCAN+U (U = 2.7 eV on Mo)", "starting_structure": "a calculated one from the Materials Project"}, "ground_state": {"method": "r²SCAN+U", "program": "dft", "energy_above_hull_meV_per_atom": 31, "magnetic_order": "antiferromagnetic"}, "notes_on_the_results": {"notes": ["Every transition is moved down by 0.34 eV, which makes the least direct gap 2.89 eV, as in HSE06. The band gap in HSE06 is 2.86 eV, and without phonons nothing is absorbed between the two.", "The transition across r²SCAN+U's least direct gap is weak: its Kane energy 2|p|²/m is 0.02 eV, as a mean over polarisations (0.02 along a, 0.04 along b and 0.00 along c). The first transition at that point whose mean Kane energy is 1 eV or more lies 2.52 eV higher.", "Some polarisation reaches 1 per μm at 3.02 eV, and at 3.17 eV all of them do, a spread of 0.15 eV. By axis, it is first reached at 3.08 eV along a, 3.17 eV along b and 3.02 eV along c.", "Up to 10 eV, the mean ε₂, smoothed by 0.1 eV, has peaks of 2.9 at 4.5 eV and 7.1 at 7.2 eV.", "Sunlight (AM1.5G) offers 2.7 mA/cm² above the band gap of 2.86 eV, of which a film 500 nm thick on a mirror, with no reflection at its front, absorbs 1.8. With only the radiative loss of a perfect absorber with that gap, a film's efficiency would be 4.1%.", "The order of its spins splits polarisations that the given structure makes alike, so the spread of the onsets is unsure, and the birefringence may owe something to that order.", "HSE06 can hold up moments and open a false gap in a compound of a 4d or 5d metal that is really a metal, as many ruthenates and molybdates are.", "The remaining notes are on the crystal's structure and ground state.", "The crystal lies 31 meV per atom above another structure of this formula, one from the Materials Project in space group Pnma.", "In its magnetic order, a distortion strains the crystal by up to 0.3% and shifts atoms by up to 0.02 Å, which is averaged out in the structure that is given.", "A U works against bonds between atoms of Mo or W, and favours moments in their place. In this crystal, atoms of Mo or W have moments, and their polyhedra share edges or faces. Not all such neighbours really bond. But if these do, their moments, their couplings and the gap may be false, and a form with shorter bonds may be more stable. An oxide may also seem much more stable than it is: of 36 with such moments, the U lowered the energy above the hull in 28, and by over 100 meV per atom in 11."]}, "run_times": {"this_property": ["HSE06 single point with band energies (28 atoms, 18 k-points, bands at 8 k-points, spin-polarised): 41 s on 16 vCPUs (AMD EPYC).", "PBEsol+U single point (28 atoms, 8 k-points, spin-polarised): 12 s on 4 vCPUs (AMD EPYC).", "HSE06 single point (28 atoms, 18 k-points, spin-polarised): 29 s on 16 vCPUs (AMD EPYC).", "r²SCAN+U single point with independent-particle optics (28 atoms, 126 k-points, 260 bands, k·p interpolation between the k-points, spin-polarised): 2.8 min on 16 vCPUs (AMD EPYC).", "r²SCAN+U single point with independent-particle optics (28 atoms, 126 k-points, 1 k-point for the optics, 102 empty bands, spin-polarised): 55 s on 16 vCPUs (AMD EPYC).", "Together these used 78 vCPU-minutes."]}}